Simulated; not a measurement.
{"formula": "Ba4Nb2TcO12", "space_group": "R3m", "property": "magnetic ground state among collinear orders", "method": {"name": "r²SCAN", "program": "dft", "known_error": "On insulators without a U in our tests, it told rightly whether a magnet has a net moment or is an antiferromagnet in 124 of 135, missed measured ordered moments by 0.4 μB on average, and gave an order to 9 of 22 that really have none. Its competing phases and elements may have used any of our builds. Put on one zero, their energies agreed within 0.13 meV per atom in nine of ten, but about one magnetic run in fifty ended in another state."}, "notes": ["The moments are spins alone, and a site's is that within a sphere whose radius is about 0.4 of its atom's shortest bond. That holds only a third to three quarters of a 4d or 5d ion's spin.", "A label such as O4 counts that element's sites, in the structure's order."], "caution": "Some of these results are doubtful; see the notes after them.", "structure": {"cell": {"a": 5.786, "c": 27.95}, "sites": [["Ba", "3a", 0, 0, 0], ["Ba", "3a", 0, 0, 0.1548], ["Ba", "3a", 0, 0, 0.4217], ["Ba", "3a", 0, 0, 0.5803], ["Nb", "3a", 0, 0, 0.2893], ["Nb", "3a", 0, 0, 0.7134], ["Tc", "3a", 0, 0, 0.8683], ["O", "9b", 0.1632, 0.8368, 0.3284], ["O", "9b", 0.1638, 0.8362, 0.7438], ["O", "9b", 0.1672, 0.8328, 0.9137], ["O", "9b", 0.1761, 0.8239, 0.5039]], "relaxed_in": "r²SCAN", "starting_structure": "a calculated one from the Open Quantum Materials Database"}, "values": {"magnetic_order": "ferromagnetic", "kind_of_order_is_decided_in_this_method": false, "net_moment_μB_per_formula_unit": 1.0, "magnetisation_T": 0.043, "site_moments_μB": {"Tc": 0.44, "O4": 0.06}, "list_of_orders": [{"order": "spins opposed in none of the Tc–Tc pairs at 5.79 Å and all at 9.90 Å", "energy_meV_per_magnetic_atom": 0.0}, {"order": "parallel spins", "energy_meV_per_magnetic_atom": 0}, {"order": "spins opposed in 2/3 of the Tc–Tc pairs at 5.79 Å and half at 9.90 Å", "energy_meV_per_magnetic_atom": 4.2}, {"order": "spins opposed in 2/3 of the Tc–Tc pairs at 5.79 Å and 1/3 at 9.90 Å", "energy_meV_per_magnetic_atom": 4.2}]}, "ground_state": {"method": "r²SCAN", "program": "dft", "energy_above_hull_meV_per_atom": 7}, "notes_on_the_results": {"notes": ["By their coarse meshes of k-points, the list's energies can be several meV off.", "The magnetic order is undecided, since the lowest states are too close to rank with confidence. One of them has opposed spins and no net moment, and the values are for another.", "This is the lowest state found from six collinear starts. The list's distances and energies, per Tc, are from rougher runs with fewer k-points, on the structure relaxed from parallel spins. With the full k-points, and relaxed only where that promised a gain, the best other state lies within 0.1 meV per Tc of it. The list leaves out further states, from +4.2 up.", "Without a U, the gap in r²SCAN of a compound with moments on an open d shell can be several times too narrow."]}}